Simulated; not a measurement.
{"formula": "SrMn(SeO3)2", "space_group": "P2_1/c", "property": "electronic permittivity and Born charges", "method": {"name": "HSE06 perturbation theory, with the ions held, on the structure from r²SCAN+U (U = 1.7 eV on Mn), in its magnetic order", "program": "dft", "known_error": "In our tests of HSE06 on 15 magnetic insulators, beside four in which it gave no value or didn't finish, the electronic permittivity was typically 6% from the measured one, and no crystal's mean error was much over 10%, except in two compounds of Eu, whose values were 20 and 51% too high."}, "notes": ["The indices and the reflectance, at normal incidence, hold well below the gap and above the vibrations, and the polarisability is by Clausius and Mossotti's relation. A single permittivity is a mean over directions, and the single index and the reflectance follow from the mean electronic permittivity. The principal indices are listed lowest first, and the birefringence is their spread.", "Tensors have x along a and y in the plane of a and b, and a Born tensor is that of the atom at its site's listed position, with a row for each direction of the field. An element's sites are numbered in the structure's order.", "The structure's stability wasn't tested in HSE06.", "The remaining notes are on the crystal's structure and ground state.", "In our tests on oxides, the gap in r²SCAN with a U missed measured ones by 0.5 eV on average, and was about as often too wide as too narrow.", "r²SCAN+U can choose the wrong magnetic order, or give one to a crystal that really has none."], "values": {"electronic_permittivity": 2.97, "refractive_index": 1.72, "principal_refractive_indices": [1.709, 1.716, 1.747], "birefringence": 0.038, "reflectance_below_the_gap": 0.071, "electronic_polarisability_Å3_per_formula_unit": 15.1, "electronic_permittivity_tensor": [[3.02, 0, -0.05], [0, 2.94, 0], [-0.05, 0, 2.95]], "born_charges_e": [{"site": "Sr", "mean": 2.54, "tensor": [[2.45, -0.1, 0], [0.05, 2.53, 0.07], [-0.04, -0.13, 2.63]]}, {"site": "Mn", "mean": 2.3, "tensor": [[2.27, 0.27, -0.38], [0, 2.26, 0], [-0.14, -0.04, 2.36]]}, {"site": "Se1", "mean": 2.47, "tensor": [[2.33, 0.41, -0.35], [0.51, 2.22, 0.07], [-0.58, 0.13, 2.87]]}, {"site": "Se2", "mean": 2.45, "tensor": [[2.98, -0.28, 0.39], [-0.12, 2.47, 0.49], [0.36, 0.36, 1.91]]}, {"site": "O1", "mean": -1.64, "tensor": [[-2.65, 0.36, 0.21], [0.03, -1.43, 0.03], [-0.31, 0.06, -0.85]]}, {"site": "O2", "mean": -1.63, "tensor": [[-0.82, 0.13, 0.09], [0.14, -1.42, 0.36], [-0.27, -0.05, -2.66]]}, {"site": "O3", "mean": -1.66, "tensor": [[-2.02, -0.2, 0.63], [0.31, -1.05, -0.39], [1.12, -0.02, -1.91]]}, {"site": "O4", "mean": -1.59, "tensor": [[-1.35, 0.67, -0.02], [0.18, -2.16, -0.06], [-0.05, 0.14, -1.25]]}, {"site": "O5", "mean": -1.59, "tensor": [[-1.38, 0.12, -0.49], [0.12, -1.35, 0.8], [-0.12, 0.1, -2.03]]}, {"site": "O6", "mean": -1.65, "tensor": [[-1.82, 0.58, -0.07], [0.26, -2.07, 0.14], [0.02, -0.25, -1.06]]}]}, "structure": {"cell": {"a": 4.467, "b": 14.817, "c": 10.333, "beta": 111.58}, "sites": [["Sr", "4e", 0.2054, 0.1167, 0.4621], ["Mn", "4e", 0.0169, 0.1549, 0.7841], ["Se", "4e", 0.1414, 0.6981, 0.4288], ["Se", "4e", 0.4519, -0.0014, 0.2226], ["O", "4e", 0.0742, 0.5114, 0.7246], ["O", "4e", 0.0962, 0.2012, 0.243], ["O", "4e", 0.1273, 0.1998, 0.9893], ["O", "4e", 0.2318, 0.6885, 0.9391], ["O", "4e", 0.3452, 0.5328, 0.1108], ["O", "4e", 0.4608, 0.1157, 0.7623]], "relaxed_in": "r²SCAN+U (U = 1.7 eV on Mn)", "starting_structure": "a measured one from the Crystallography Open Database"}, "ground_state": {"method": "r²SCAN+U", "program": "dft", "energy_above_hull_meV_per_atom": 0, "magnetic_order": "antiferromagnetic"}, "run_times": {"this_property": ["HSE06 single point (80 atoms, 3 k-points, spin-polarised): 2.3 min on 16 vCPUs (Intel Xeon).", "HSE06 DFPT permittivity and Born charges with their ground state (80 atoms, 3 k-points, further k-points of its own for the field's response, spin-polarised): 31 min on 32 vCPUs (Intel Xeon).", "Together these used 17 vCPU-hours."]}}